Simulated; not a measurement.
{"formula": "ScCo2Sn", "space_group": "Fm-3m", "property": "relaxed structure and formation energy", "method": {"name": "r²SCAN", "program": "dft", "known_error": "On magnetic metals in our tests, it missed measured formation enthalpies by 0.08 eV per atom and volumes by 2% on average."}, "notes": ["A learned potential took the relaxation's first steps, and DFT finished it. No distortion of lower symmetry was looked for, except any that an order of spins or orbitals brings, so the crystal may be unstable against one.", "The values with spin–orbit coupling rest on a further run, with no atom moved and the spins started along c. All the others leave it out.", "The hull is built from a list of measured and predicted phases of these elements, in the same method. Most of those were relaxed by a learned potential and then loosely by DFT, which in a few left the potential's cell as it was.", "In our tests the cohesive energies of 22 transition metals missed by 0.4 eV per atom on average, and a compound carries its elements' errors in proportion.", "The states at the Fermi level are averaged over about 0.1 eV.", "Our list of phases has no other structure of this formula, so none was compared.", "r²SCAN puts the magnetic metals Cr, Fe and Co too low in energy beside many of their compounds, so one that has been made can seem unstable, most of all where that element is among its competing phases. In our tests, the formation energies of CoSb, Co₂P, Zr₂Co, HfCo₂, FeGe, FeSi and Cr₃Si lay about 0.1 to 0.2 eV per atom above measured ones, but those of Pt's alloys with Cr or Fe (CrPt₃, FePt, FePt₃ and Fe₃Pt) lay about as far below. r²SCAN puts grey tin, the reference for Sn, about 0.1 eV per atom too far below white tin, the metal (against the real difference in Mehl et al., arXiv:2010.07168). So a metal's formation energy can be about 0.1 eV too high for each Sn atom, as our fit to measured intermetallics also finds, with a wide scatter. That changes its energy above the hull only where elemental Sn is a competing phase.", "r²SCAN can give a metal moments that are too large, or that the real one lacks, and can choose the wrong order."], "caution": "Some of these results are doubtful; see the notes after them.", "structure": {"cell": {"a": 6.218}, "sites": [["Sc", "4a", 0, 0, 0], ["Co", "8c", 0.25, 0.25, 0.25], ["Sn", "4b", 0.5, 0.5, 0.5]], "relaxed_in": "r²SCAN", "before_relaxation": {"source": "a measured one from the Crystallography Open Database", "space_group": "Fm-3m", "cell": {"a": 6.188}, "sites": [["Sc", "4a", 0, 0, 0], ["Co", "8c", 0.25, 0.25, 0.25], ["Sn", "4b", 0.5, 0.5, 0.5]]}}, "values": {"formation_energy_eV_per_atom": -0.364, "energy_above_hull_meV_per_atom": 0, "cohesive_energy_eV_per_atom": 4.55, "band_gap_eV": 0.0, "states_at_fermi_level_per_eV_per_atom": 0.26, "unenhanced_sommerfeld_coefficient_mJ_per_K2_per_mol_of_atoms": 0.61, "density_g_per_cm3": 7.78, "volume_Å3_per_atom": 15.03, "magnetic_order": "antiferromagnetic", "kind_of_order_is_decided_in_this_method": true, "net_moment_μB_per_formula_unit": 0.0, "formation_energy_with_spin_orbit_eV_per_atom": -0.363, "band_gap_with_spin_orbit_eV": 0.0, "states_at_fermi_level_with_spin_orbit_per_eV_per_atom": 0.26, "dimensions_of_bonding": 3, "is_polar": false, "nearest_neighbours_Å": {"Co–Sn": 2.69, "Sc–Co": 2.69}, "neighbours": {"Sc": "8 Co at 2.69 Å and 6 Sn at 3.11 Å", "Co": "4 Sc at 2.69 Å, 4 Sn at 2.69 Å and 6 Co at 3.11 Å", "Sn": "8 Co at 2.69 Å and 6 Sc at 3.11 Å"}, "lowest_mixture_of_other_formulas": [{"formula": "ScSn", "space_group": "I4_1/amd", "share_of_atoms": 0.5, "formation_energy_eV_per_atom": -0.695, "structure_is_by_analogy": true}, {"formula": "Co", "share_of_atoms": 0.5}], "energy_above_that_mixture_meV_per_atom": -17}, "measured": ["Measured at an unlisted temperature: a = 6.188 Å (Izvestiya Akademii Nauk SSSR, Neorganicheskie Materialy 25, 597, 1989; COD 1524743). The relaxed volume is 1.5% larger.", "Measured: saturation moment per atom 0.255 μB (at 4.2 or 5 K).", "Measured: volume 14.81 Å³/atom (diffraction)."], "notes_on_the_results": {"notes": ["The formation energy is relative to hcp Sc (ferromagnetic in r²SCAN, unlike the real metal; the moments lower it by about 40 meV per atom), ferromagnetic fcc Co (lower in r²SCAN than its usual form) and grey Sn.", "The relaxed crystal is itself among the listed phases, one from the Materials Project, and the Materials Project or the COD lists a sample in its space group.", "In its magnetic order, a distortion strains the crystal by up to 2.1%, which is averaged out in the structure that is given."]}, "run_times": {"relaxation_and_ground_state": ["r²SCAN single point, 11 runs: from 1 s (4 atoms, 9×9×9 k-mesh, light settings) to 86 s (8 atoms, 720 k-points, spin-polarised) on 4 vCPUs, summing to 3.5 min.", "r²SCAN relaxation (4 atoms, 9×9×9 k-mesh, spin-polarised, 2 steps): 21 s on 4 vCPUs (AMD EPYC).", "r²SCAN relaxation, 2 runs (spin-polarised): 27 s (4 atoms, 15×15×15 k-mesh, 4 steps) and 37 s (8 atoms, 288 k-points, 5 steps) on 16 vCPUs.", "r²SCAN single point with band energies (8 atoms, 720 k-points, bands at 186 k-points, spin-polarised): 19 s on 16 vCPUs (AMD EPYC).", "r²SCAN single point with density of states (8 atoms, 245 k-points, 1,960-point k-mesh for the density of states, spin-polarised): 10 s on 16 vCPUs (AMD EPYC).", "r²SCAN+SOC single point with density of states (8 atoms, 245 k-points, 1,960-point k-mesh for the density of states): 2.5 min on 16 vCPUs (AMD EPYC).", "Together these used 81 vCPU-minutes."]}}